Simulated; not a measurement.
{"formula": "Ce6Mg23Sn", "space_group": "Fm-3m", "property": "Mössbauer parameters", "of": {"nucleus": "119Sn"}, "method": {"name": "r²SCAN", "program": "dft", "known_error": "In our tests its isomer shifts missed 27 measured ones by 0.12 mm/s on average, and its splittings were typically a quarter off, and too large for tin(II)."}, "notes": ["The parameters are for atoms at rest. Velocities are for the γ ray of 23.87 keV. The splitting has the sign of eQVzz, for the excited level's tabulated quadrupole moment Q of −132 mb (Stone, IAEA, INDC(NDS)-0833, 2021).", "The hyperfine field rests on the calculated magnetic order, leaves out its orbital and dipolar parts, and isn't given as a value. At Sb in Pd₂MnSb it was 15% too large (Phys. Rev. C 13, OSTI 7362589).", "The isomer shift is against CaSnO₃ or SnO₂, from the density at the nucleus by a straight line that is fitted to the measured shifts of 27 sites. How well it ranks similar crystals hasn't been tested.", "Spin–orbit coupling is left out, which can move the gradients at and beside Ce and Sn. In our tests it moved some heavy elements' by next to nothing, and Bi's in Bi₂Se₃ by over half.", "The gradients are those of the magnetic state, whose order, uneven filling of the orbitals or slight distortion can give a site a gradient or an asymmetry that the structure's symmetry forbids.", "The remaining notes are on the crystal's structure and ground state.", "r²SCAN leaves the 4f electron of trivalent Ce at the Fermi level, which can make an insulator a metal. A partly filled 4f shell has several states in r²SCAN, and a calculation can end in one that is up to 0.1 eV per atom above the lowest.", "r²SCAN can give a metal moments that are too large, or that the real one lacks, and can choose the wrong order."], "caution": "The crystal's structure or ground state is in some doubt; see the notes after the results.", "values": {"sites": {"Sn": {"isomer_shift_mm_per_s": 2.05, "quadrupole_splitting_mm_per_s": -0.01, "Vzz_1e21_V_per_m2": 0.082, "asymmetry": 0.12, "Vzz_axis": "along ⟨100⟩ (towards a neighbouring Ce)", "contact_hyperfine_field_T": null}}}, "structure": {"cell": {"a": 14.632}, "sites": [["Ce", "24e", 0.2837, 0, 0], ["Mg", "4a", 0, 0, 0], ["Mg", "24d", 0, 0.25, 0.25], ["Mg", "32f", 0.1234, 0.1234, 0.1234], ["Mg", "32f", 0.33, 0.33, 0.33], ["Sn", "4b", 0.5, 0.5, 0.5]], "relaxed_in": "r²SCAN", "starting_structure": "a measured one from the Crystallography Open Database"}, "ground_state": {"method": "r²SCAN", "program": "dft", "energy_above_hull_meV_per_atom": 0, "magnetic_order": "ferrimagnetic", "kind_of_order_is_decided_in_this_method": false}, "notes_on_the_results": {"notes": ["At Sn the calculation gives a contact hyperfine field of −1.5 T, counted as positive along the crystal's net spin moment.", "By Löwdin's projections, Sn's valence shell holds 1.43 s and 3.22 p electrons, of which the p orbital along the axis of Vzz holds 1.07 electrons, and the two across it 1.07 each on average. These counts move charge from anions to cations, so they compare only between sites with like neighbours, and to about 0.03 electron. In our tests an imbalance of under 0.2 electron followed the gradient poorly. In a few test crystals an s electron was worth about +3.6 mm/s of shift, and a p electron −0.4.", "The structure's symmetry would allow no gradient at Sn, but the magnetic order, or a distortion too slight to be shown, breaks that symmetry.", "The remaining notes are on the crystal's structure and ground state.", "The magnetic order is undecided, since the lowest states are too close to rank with confidence.", "A further run with spin–orbit coupling ended with markedly other moments than the ground state's, which may or may not be the coupling's doing."]}, "run_times": {"this_property": ["r²SCAN single point with electric field gradients, with its SCF unconverged (30 atoms, 5×5×5 k-mesh, spin-polarised): 21 min on 16 vCPUs (AMD EPYC).", "r²SCAN single point with electric field gradients, 2 runs (30 atoms, spin-polarised): 8.0 min (5×5×5 k-mesh) and 20 min (4×4×4 k-mesh) on 16 vCPUs (AMD EPYC).", "r²SCAN single point (30 atoms, 128 k-points, spin-polarised): 8.3 min on 16 vCPUs (AMD EPYC).", "Together these used 15 vCPU-hours."]}}